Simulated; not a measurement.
{"formula": "Rh3Si", "space_group": "Pnma", "property": "orbital make-up of the electronic states", "method": {"name": "r²SCAN, with Löwdin's projections of the states", "program": "our DFT code", "known_error": "In our tests on 61 crystals, our DFT code and VASP agreed within 0.05 eV on a centre and 1 point on a share nine times in ten, but another choice of orbitals often changes a share by 10 to 60% of itself, and typically moves a centre by 0.1 eV, or by 0.3 for an early metal's d and 0.7 for a metal's p."}, "notes": ["Our DFT code projects the states on free atoms' orbitals, made orthogonal by Löwdin's method, and our own script averages over energy, so counts and shares are approximate.", "A shell's centre is the mean energy of the middle 80% of its filled states, over all its element's atoms, and its marks are the means around their 10% and 90% points. Its count includes its share of the bonds, so a formally empty shell has one too.", "Energies are from the Fermi level, and states are counted down to −12 eV, or −17 for Si 3p. A shell may have gaps between its marks, so its centre is a mean and needn't be a level. Weight in a distant band can pull a mark far out, and the centre too.", "Densities of states are of both spins, and are converged to about 5%, except beside narrow peaks and in dips. Those at the Fermi level are averaged over about 0.1 eV, so beside a steep edge they take in its tail.", "The rest of the states lies in shells that aren't named, such as most elements' outer s, or in no orbital, as between the atoms. Most metals' empty p shells aren't projected on, so their neighbours' counts and shares take in part of that weight."], "structure": {"cell": {"a": 5.226, "b": 7.912, "c": 5.162}, "sites": [["Rh", "4c", -0.0008, 0.25, 0.0283], ["Rh", "8d", 0.1845, 0.0137, 0.6859], ["Si", "4c", 0.4595, 0.25, 0.9887]], "relaxed_in": "r²SCAN", "starting_structure": "a calculated one from the Alexandria database"}, "values": {"filled_shells": {"Rh 4d": {"electrons_per_atom": 8.3, "centre_eV": -3.0, "lower_mark_eV": -5.6, "upper_mark_eV": -0.8}, "Si 3p": {"electrons_per_atom": 2.6, "centre_eV": -4.76, "lower_mark_eV": -6.5, "upper_mark_eV": -1.8}}, "states_at_the_fermi_level_per_eV_per_atom": 0.53, "mean_states_per_eV_per_atom_in_ranges_from_the_fermi_level": {"−1.5 to 0 eV": 1.05, "−0.3 to 0 eV": 0.61, "0 to 0.3 eV": 0.59, "0 to 1.5 eV": 0.53}, "shares_at_the_fermi_level_percent": {"Rh 4d": 89, "Si 3p": 3, "the rest": 8}, "states_at_the_fermi_level_per_eV_per_atom_of_its_element": {"Rh 4d": 0.63, "Si 3p": 0.07}}, "ground_state": {"method": "r²SCAN", "program": "our DFT code", "energy_above_hull_meV_per_atom": 33, "magnetic_order": "none"}, "notes_on_the_results": {"notes": ["Within 1.5 eV of the Fermi level the density of states, per eV and atom and averaged over about 0.1 eV, is highest (1.60) at −1.45 eV. Within 1.5 eV of the Fermi level it is lowest (0.11) at +1.30 eV."]}, "run_times": {"this_property": ["Our DFT code, r²SCAN single point with density of states (16 atoms, 245 k-points, 1,521-point k-mesh for the density of states): 37 s on 16 vCPUs (AMD EPYC)."]}}